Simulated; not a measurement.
{"formula": "ZnSc2Se4", "space_group": "Fd-3m", "property": "spin–orbit splittings at the band edges", "method": {"name": "r²SCAN with spin–orbit coupling", "program": "dft", "known_error": "In our tests on 11 semiconductors with no atom heavier than tellurium, r²SCAN's split-off energies were typically 5% under the measured ones (in Carrier and Wei, arXiv:cond-mat/0403409), while its gaps are usually too narrow, and its spin splittings have had only one test against measurement (Sakano et al., arXiv:1205.3005)."}, "notes": ["The bands, and so the gap, were made self-consistent with spin–orbit coupling, with no atom moved.", "The crystal has an inversion, which with time reversal keeps every level twofold, so no band's spins are split."], "structure": {"origin_choice": 2, "cell": {"a": 10.999}, "sites": [["Zn", "8a", 0.125, 0.125, 0.125], ["Sc", "16d", 0.5, 0.5, 0.5], ["Se", "32e", 0.2545, 0.2545, 0.2545]], "relaxed_in": "r²SCAN", "starting_structure": "a calculated one from the Materials Project"}, "values": {"r²SCAN_gap_without_the_coupling_eV": 0.52, "r²SCAN_gap_with_the_coupling_eV": 0.38, "valence_top_at": "Γ", "conduction_bottom_at": "Γ", "valence_split_off_energy_eV": 0.42, "valence_spin_splitting_meV": 0, "valence_spin_splitting_coefficient_α_eV_Å": 0, "conduction_spin_splitting_meV": 0, "conduction_spin_splitting_coefficient_α_eV_Å": 0}, "measured": ["Measured: band gap 1.33 eV (powder, band-to-band photoluminescence peak).", "Measured: band gap 1.35 eV (powder, diffuse reflectance)."], "ground_state": {"method": "r²SCAN", "program": "dft", "energy_above_hull_meV_per_atom": 14, "magnetic_order": "none"}, "notes_on_the_results": {"notes": ["Without the coupling, the valence edge at Γ is a threefold level. With it, the edge there is fourfold, counting spins, and a twofold level lies 420 meV lower, which is the split-off energy.", "Without the coupling, the conduction edge isn't a threefold level that lies clear of the other bands, so it gets no split-off energy.", "The remaining notes are on the crystal's structure and ground state.", "At its size, the gap in r²SCAN is typically 20 to 40% too narrow, by our tests, and can be under half the real one."]}, "run_times": {"this_property": ["r²SCAN+SOC single point with band energies (14 atoms, 4×4×4 k-mesh, with a search for the band edges over many further k-points): 12 s on 16 vCPUs (AMD EPYC)."]}}